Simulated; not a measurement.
{"formula": "MgSnAsP", "space_group": "I2_12_12_1", "property": "point defect", "of": {"defect": "Cr on Sn's site"}, "method": {"name": "HSE06 supercell at one k-point, with the atoms held where r²SCAN+rVV10 left them after a search in PBEsol, and corrected for its size", "program": "VASP 6.6.1, with our DFT code for the band gap and the permittivities, and pydefect 0.10.1 for the correction", "known_error": "Twelve levels of V to Ni in five semiconductors, none an oxide or halide, lay 0.2 eV too near the valence band on average and up to 0.75."}, "notes": ["Charges from +2 to −4 were calculated, in a supercell of 48 atoms whose images lie 11.1 Å apart. There, at one mean-value k-point, away from Γ, VASP relaxed 37 defect structures with PBEsol, and then, with r²SCAN+rVV10, the best at each charge that the defect held. A relaxation stops, often at its first step in the second functional, once it is predicted to gain under 4 meV more in the first or 8 meV in the second, and that gain is counted. One that runs out of steps may have up to 50 meV left. The size correction (after Kumagai and Oba) uses a static permittivity of 10.9 to 11.8 by axis.", "Only the nearest neighbours are listed, so longer bonds may be left out.", "The remaining notes are on the crystal's structure and ground state.", "The gap in r²SCAN+rVV10 is typically 20 to 30% too narrow, by our tests."], "caution": "Some of these results are doubtful; see the notes after them.", "values": {"host_band_gap_eV": 1.71, "stable_charges": [0, -1, -2], "transition_levels": [{"charges": "0/-1", "above_valence_band_eV": 0.9, "below_conduction_band_eV": 0.82}, {"charges": "-1/-2", "above_valence_band_eV": 1.64, "below_conduction_band_eV": 0.07}]}, "structure": {"cell": {"a": 5.934, "b": 6.011, "c": 11.674}, "sites": [["Mg", "4c", 0, 0.25, 0.1169], ["Sn", "4c", 0, 0.25, 0.6235], ["As", "4a", 0.7562, 0, 0.25], ["P", "4b", 0.25, 0.9916, 0]], "relaxed_in": "r²SCAN+rVV10", "starting_structure": "a calculated one from the Open Quantum Materials Database"}, "ground_state": {"method": "r²SCAN+rVV10", "program": "our DFT code", "energy_above_hull_meV_per_atom": 3, "magnetic_order": "none"}, "notes_on_the_results": {"notes": ["VASP then ran HSE06 on four of the defect's structures and on the perfect cell, with the atoms held. Those are the states that were stable in r²SCAN or might become so, and the hybrid hasn't tested any other charge. The valence-band top is the perfect cell's highest level, moved by r²SCAN's step from its k-point to the true top, and the gap of 1.7 eV is HSE06's by our DFT code. These values leave out spin–orbit coupling, which narrows the ground state's gap by 0.04 eV.", "As the Fermi level rises through the gap, the defect's charge goes from 0 to −1, then −2. (0/−1) lies 0.90 eV above the valence-band top and 0.82 eV below the conduction-band bottom. (−1/−2) lies 1.64 eV above the valence-band top and 0.07 eV below the conduction-band bottom. No positive state was found to be stable in the gap (though the crossing (+1/0) lies only 0.16 eV inside the valence band).", "Counting from the valence-band top, the study from r²SCAN+rVV10's energies, in the same gap, has (+1/0) at 0.10 eV; (0/−1) at 1.14 eV.", "At a charge of 0, with two unpaired electrons and 81% of the atoms' spin on one Cr, it has 2 P at 2.31 Å and 2 As at 2.40 Å, where Sn had 2 P at 2.53 Å and 2 As at 2.60 Å. At a charge of −1, with three unpaired electrons and 87% of the atoms' spin on one Cr, it has 2 P at 2.36 Å and 2 As at 2.44 Å, where Sn had 2 P at 2.53 Å and 2 As at 2.60 Å. At a charge of −2, with four unpaired electrons and 91% of the atoms' spin on one Cr, it has 2 P at 2.37 to 2.42 Å and 2 As at 2.47 Å, where Sn had 2 P at 2.53 Å and 2 As at 2.60 Å.", "Where Cr has a partly filled d or f shell, its levels are less sure, since its structures and spins are r²SCAN's, and a hybrid too can misplace such a shell. That near the conduction-band bottom, and at so high a charge, (−1/−2) may not lie in the gap at all, given the error of the correction for the cell's size."]}, "run_times": {"this_property": ["Our DFT code, r²SCAN single point, 2 runs (8 atoms): 4 s (48 k-points) and 14 s (200 k-points) on 4 vCPUs.", "Our DFT code, r²SCAN single point with band energies, 3 runs (8 atoms): from 5 s (5×5×5 k-mesh, bands at 4 k-points) to 22 s (48 k-points, bands at 76 k-points) on 4 vCPUs, summing to 41 s.", "Our DFT code, HSE06 single point with band energies (8 atoms, 75 k-points, bands at 3 k-points): 69 s on 16 vCPUs (AMD EPYC).", "Our DFT code, r²SCAN DFPT Γ-point phonons, permittivity and Born charges with their ground state (8 atoms, 135 k-points, 540-point k-mesh for the density and further k-points of its own for the field's response): 82 s on 16 vCPUs (AMD EPYC).", "pydefect, finite-size charge corrections, 39 runs: 2 to 4 s each on 4 vCPUs, summing to 96 s.", "Its runs, timed or not, include those on the perfect crystal, and the semilocal search for the defect's structures."]}}